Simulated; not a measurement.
{"formula": "La10OSe14", "space_group": "I4_1/acd", "property": "an insulator's band gap by Slater's half-occupation idea, a semilocal stand-in for GW", "method": {"name": "the DFT-1/2 method, starting from the crystal as relaxed in r²SCAN+rVV10", "program": "VASP 6.6.1; Quantum ESPRESSO 7.5 for the free atoms' tabulated potentials", "run_in": "PBEsol-1/2", "in_general": "Ferreira, Marques and Teles's method (2008) adds to PBEsol the change in an atom's potential on losing half an electron, cut off to give the widest gap. It is self-consistent, without spin–orbit coupling. Against Tran and Blaha's measured gaps (2017), ours average 0.3 eV too wide for 32 semiconductors (at worst 1.0), and too narrow for five wide-gap oxides (0.5), seven wide-gap halides (1.0), and copper(I) oxide and halides (0.9). Quantum ESPRESSO's atomic code gives that change in the potential, and VASP the levels. Our own scripts trim the change, add it to the PAW data, choose the shells and radii, and find the band edges.", "caveats": ["Its base functional and its rule for d shells were kept here partly because the alternatives overshot measured gaps further, and this crystal may have been among those compared."]}, "structure": {"origin_choice": 2, "cell": {"a": 15.925, "c": 21.052}, "sites": [["La", "16f", 0.1336, 0.3836, 0.125], ["La", "32g", 0.0049, 0.3795, 0.31], ["La", "32g", 0.1298, 0.0273, 0.0472], ["O", "8a", 0, 0.25, 0.375], ["Se", "16e", 0.3545, 0, 0.25], ["Se", "32g", 0.0223, 0.1186, 0.5013], ["Se", "32g", 0.0387, 0.0713, 0.1719], ["Se", "32g", 0.1575, 0.071, 0.9073]], "relaxed_in": "r²SCAN+rVV10", "starting_structure": "a measured one from the Crystallography Open Database"}, "values": {"band_gap_in_PBEsol-1/2_in_eV": 2.76, "excess_of_the_least_direct_gap_over_the_band_gap_in_PBEsol-1/2_in_eV": 0.02}, "notes_on_the_results": {"notes": ["Band gap in PBEsol-1/2, by VASP, on the structure that r²SCAN+rVV10 gave: 2.76 eV, indirect, from Γ to a point near k = (0, 0, 0.67). At their nearest, the two edges' k-points lie 0.20 Å⁻¹ apart. The least direct gap is 2.79 eV, at Γ. Here k is in the reciprocal axes of the conventional cell.", "In plain PBEsol, the valence top's projection on the atoms' orbitals is 86% Se p. Half an electron was taken from Se 4p.", "The radius was scanned on a coarser k-mesh, where plain PBEsol gives a gap of 1.47 eV. With Se 4p's potential cut off at 1.66, 1.94 and 2.27 Å, the gap is 2.49, 2.74 and 2.70 eV, so 2.05 Å was taken, at the peak of a curve through those.", "With the correction, the projection is 89% Se p at the valence top, and 49% La d and 38% La f at the conduction bottom.", "Band gap in r²SCAN+rVV10 itself, by our DFT code in the ground state: 1.87 eV, indirect, from Γ to a point near k = (0, 0, 0.33)."]}, "run_times": {"this_calculation": ["VASP, PBEsol-1/2 ground state and band-edge search, with the coarser runs that choose the correction (100 atoms, 4 k-points): 6.9 h on 60 vCPUs (Intel Xeon)."]}}